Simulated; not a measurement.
{"formula": "KCeB12", "space_group": "Fm-3m", "property": "magnetic ground state among collinear orders", "method": {"name": "r²SCAN", "program": "dft", "known_error": "On compounds of Ce, Yb and the actinides in our tests, it told rightly whether a magnet has a net moment or is an antiferromagnet in 29 of 41, and gave moments to 30 of 43 that have no magnetic order. Its competing phases and elements may have used any of our builds. Put on one zero, their energies agreed within 0.13 meV per atom in nine of ten, but about one magnetic run in fifty ended in another state."}, "notes": ["The moments are spins alone, and a site's is that within a sphere whose radius is about 0.4 of its atom's shortest bond.", "The polarisation is averaged over about 0.1 eV.", "r²SCAN leaves the 4f electron of trivalent Ce at the Fermi level, which can make an insulator a metal. A partly filled 4f shell has several states in r²SCAN, and a calculation can end in one that is up to 0.1 eV per atom above the lowest.", "r²SCAN can give a metal moments that are too large, or that the real one lacks, and can choose the wrong order.", "The moment on Ce is the spin alone, without the orbital moment, which opposes the spin and is usually larger."], "caution": "Some of these results are doubtful; see the notes after them.", "values": {"magnetic_order": "ferromagnetic", "kind_of_order_is_decided_in_this_method": false, "net_moment_μB_per_formula_unit": 0.98, "magnetisation_T": 0.079, "site_moments_μB": {"Ce": 0.99}, "spin_polarisation_at_fermi_level_percent": 79, "list_of_orders": [{"order": "parallel spins", "energy_meV_per_magnetic_atom": 0}, {"order": "spins opposed in half of the Ce–Ce pairs at 5.90 Å", "energy_meV_per_magnetic_atom": 1.1}, {"order": "spins opposed in 2/3 of the Ce–Ce pairs at 5.90 Å", "energy_meV_per_magnetic_atom": 1.7}, {"order": "no moments", "energy_meV_per_magnetic_atom": 397}]}, "structure": {"cell": {"a": 8.347}, "sites": [["K", "4a", 0, 0, 0], ["Ce", "4b", 0.5, 0.5, 0.5], ["B", "48g", 0.1014, 0.25, 0.25]], "relaxed_in": "r²SCAN", "starting_structure": "a calculated one, made by putting other elements into a structure from the Materials Project or the Crystallography Open Database and relaxing it with the learned potential PET-OMat"}, "ground_state": {"method": "r²SCAN", "program": "dft", "energy_above_hull_meV_per_atom": 0}, "notes_on_the_results": {"notes": ["By their coarse meshes of k-points, the list's energies can be several meV off.", "The magnetic order is undecided, since the lowest states are too close to rank with confidence. One of them has opposed spins and no net moment, and the values are for another.", "This is the lowest state found from four collinear starts. The list's distances and energies, per Ce, are from rougher runs with fewer k-points, on the structure relaxed from parallel spins. With the two compared states relaxed and with the full k-points, the best other state lies 1.0 meV per Ce higher.", "The search for the ground state has two passes, and its times and messages cover both. That descent is used where it ends clearly lower. The competing phases had no such descent, so a magnetic one may have a lower state too, which would raise the crystal against it. Other runs, those with parallel spins too, may have ended in higher fillings of the orbitals with no warning, so the differences between the magnetic orders can be off either way.", "The filling of the orbitals can lower the symmetry, and so split sites and k-points that would be equivalent. The space group, polarity and names of k-points here are those of the structure with any slight distortion averaged out."]}}